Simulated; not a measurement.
{"formula": "WCo3", "space_group": "P6_3/mmc", "property": "dilute substitutional solute", "of": {"solute": "Ti"}, "method": {"name": "r²SCAN supercell, relaxed in a fixed cell and corrected for its strain", "program": "dft", "known_error": "In pure non-magnetic metals, plain r²SCAN missed 22 measured heats of solution by 0.13 eV on average and up to 0.5, 32 changes of volume by 0.6 Å³ and up to 3.8, with transition metals' the worst, and 18 bindings with a vacancy by 0.07 eV and up to 0.2, and all three heats at saturation were 0.3 to 0.7 eV too high; no compound was checked; no magnet was checked in this functional."}, "notes": ["One atom of Ti took the place of one of W or Co in an antiferromagnetic supercell of 64 atoms that repeats every 9.7 Å, and the atoms were relaxed in the fixed cell. Each of three unlike sites was calculated.", "The values leave out spin–orbit coupling.", "The remaining notes are on the crystal's structure and ground state.", "r²SCAN puts the magnetic metals Cr, Fe and Co too low in energy beside many of their compounds, so one that has been made can seem unstable, most of all where that element is among its competing phases.", "A non-collinear magnetic order, of which none was calculated, may be lower.", "r²SCAN can give a metal moments that are too large, or that the real one lacks, and can choose the wrong order."], "caution": "The crystal's structure or ground state is in some doubt; see the notes after the results.", "values": {"replaces": "W", "heat_of_solution_from_its_element_eV": -0.9, "chemical_potential_of_the_replaced_atom_for_that_heat_from_its_element_eV": 0.0, "heat_of_solution_at_saturation_eV": -0.08, "change_of_volume_Å3_per_solute_atom": 0.4, "solute_moment_μB": 0.1}, "structure": {"cell": {"a": 5.071, "c": 4.131}, "sites": [["W", "2c", "1/3", "2/3", 0.25], ["Co", "6h", 0.8373, 0.6746, 0.25]], "relaxed_in": "r²SCAN", "starting_structure": "a measured one from the Crystallography Open Database"}, "ground_state": {"method": "r²SCAN", "program": "dft", "energy_above_hull_meV_per_atom": 88, "magnetic_order": "antiferromagnetic"}, "notes_on_the_results": {"notes": ["Its heat of solution on W is −0.90 eV, counted from ω-Ti (space group P6/mmm, lower in r²SCAN than its usual form), so dissolving it gives off heat. By these energies the host lies above a mixture of other phases, and so can't grow in equilibrium. The conditions that those would set stand in for its growth, with a chemical potential, counted from the element at 0 K, of 0.00 eV for W. The heat would be 0.38 eV on Co and 0.39 eV on Co. At saturation the heat on W is −0.08 eV, with chemical potentials, counted from the elements at 0 K, of −0.82 eV for Ti and 0.00 eV for W, in equilibrium with elemental Co, elemental W and solid TiCo from the Materials Project. With little or no cost even then, it may dissolve far beyond the dilute limit, or form a compound that isn't listed. The host lies 88 meV per atom above its competing phases of other formulas, and is taken as level with them for the chemical potentials, which is a convention: setting them by the host and some of those phases could move a heat by many times that much.", "With the Ti on W, relaxing moves the nearest atoms: 12 Co by 0.01 Å outwards. The Ti stays on the site, and as nearest neighbours has 12 Co at 2.53 to 2.57 Å. By the cell's stress and the host's bulk modulus, each atom of Ti would swell the crystal by 0.4 Å³, or 3% of a mean atom's volume. The Ti has a moment of 0.14 μB. A real solute's may fluctuate or be screened, which this calculation can't show, and its size and heat depend on it.", "On Co the Ti would change the volume by +5.7 Å³, has a moment of 0.19 μB, and has 8 Co at 2.38 to 2.74 Å and 4 W at 2.67 to 2.79 Å. On Co it would change the volume by +5.8 Å³, has a moment of 0.23 μB, and has 8 Co at 2.39 to 2.73 Å and 4 W at 2.64 to 2.78 Å.", "No site between the atoms was calculated. Each cell was relaxed again after the Ti had been pushed 0.3 Å off its place, so that no symmetry could hold it. That gained no more than 0.02 eV. A lower form may still have been missed. Zero-point motion and the entropy of vibrations are left out.", "The remaining notes are on the crystal's structure and ground state.", "In its magnetic order, a distortion strains the crystal by up to 0.6% and shifts atoms by up to 0.01 Å, which is averaged out in the structure that is given."]}, "run_times": {"this_property": ["Choice of a supercell: 3 s on 16 vCPUs (AMD EPYC).", "r²SCAN single point, 9 runs (spin-polarised): from 26 s (16 atoms, 864 k-points) to 2.6 min (64 atoms, 3×3×3 k-mesh) on 16 vCPUs (AMD EPYC), summing to 14 min.", "r²SCAN single point, 3 runs (64 atoms, 6×6×6 k-mesh, spin-polarised): 5.3 to 7.1 min each on 32 vCPUs (AMD EPYC), summing to 19 min.", "r²SCAN relaxation in a fixed cell, 9 runs (64 atoms, 3×3×3 k-mesh, spin-polarised): from 2.5 min (4 steps) to 6.5 min (5 steps) on 16 vCPUs (AMD EPYC), summing to 40 min.", "Together these used 25 vCPU-hours.", "Its runs, timed or not, include those on the perfect crystal, but not any shared ones behind its elements' energies and its competing phases."]}}